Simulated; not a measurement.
{"formula": "Ti3Co2Rh", "space_group": "P4/mmm", "property": "plasma frequency and Fermi velocity", "method": {"name": "r²SCAN", "program": "The DFT code and BoltzTraP2 26.3.1", "known_error": "In our tests on 28 metals, its plasma frequencies missed the measured ones by 13% in the median and were mostly too high, most of all in the magnets Fe and FeSn, at 1.7 and 2.6 times the measured."}, "notes": ["BoltzTraP2 interpolated the bands from 1416 irreducible k-points. The sums over the Fermi surface are at 300 K, without spin–orbit coupling. The plasma frequency is Drude's, unscreened. All electrons are taken to have one mean free path λ, which isn't calculated. Correlations that make electrons heavier are left out.", "These are the figures of the magnetic order that is given, and can change much with that order.", "The remaining notes are on the crystal's structure and ground state.", "r²SCAN can give a metal moments that are too large, or that the real one lacks, and can choose the wrong order."], "values": {"plasma_frequency_eV": 3.76, "rms_fermi_velocity_1e5_m_per_s": 3.25, "resistivity_times_mean_free_path_1e-16_ohm_m2": 12.0, "lowest_plasma_frequency_eV": 2.43, "highest_plasma_frequency_eV": 4.27, "resistivity_times_mean_free_path_along_best_axis_1e-16_ohm_m2": 9.3, "resistivity_times_mean_free_path_along_worst_axis_1e-16_ohm_m2": 28.9, "spin_polarisation_of_current_percent": 29}, "structure": {"cell": {"a": 3.019, "c": 9.1}, "sites": [["Ti", "1a", 0, 0, 0], ["Ti", "2g", 0, 0, 0.3238], ["Co", "2h", 0.5, 0.5, 0.1655], ["Rh", "1d", 0.5, 0.5, 0.5]], "relaxed_in": "r²SCAN", "starting_structure": "a calculated one from the Alexandria database"}, "ground_state": {"method": "r²SCAN", "program": "dft", "energy_above_hull_meV_per_atom": 0, "magnetic_order": "ferromagnetic"}, "notes_on_the_results": {"notes": ["The plasma frequency is 4.27 eV in the ab plane and 2.43 along c, with a root mean square of 3.76.", "The resistivity times λ is 9.30 × 10⁻¹⁶ Ω m² in the ab plane and 28.9 along c, with a harmonic mean of 12.0.", "The mean plasma frequency is 3.02 eV for the majority spin and 2.24 eV for the minority spin, which add in squares. In these sums the two spins have 0.53 and 0.17 states per eV and atom, with root-mean-square velocities of 3.01 and 3.89 × 10⁵ m/s. With one relaxation time, the current's spin polarisation is 29%, in favour of the majority spin."]}, "run_times": {"this_property": ["r²SCAN single point with band energies (6 atoms, 1,024 k-points, bands at 98 k-points, spin-polarised): 30 s on 4 vCPUs (AMD EPYC).", "r²SCAN single point with band energies, 7 runs (6 atoms, 1,024 k-points, spin-polarised): from 13 s (bands at 216 k-points) to 24 s (bands at 320 k-points) on 16 vCPUs (AMD EPYC), summing to 2.1 min.", "BoltzTraP2, band interpolation and Boltzmann transport, 4 runs (6 atoms, 12 bands): from 5 s (98 irreducible k-points) to 18 s (1,416 irreducible k-points) on 4 vCPUs (AMD EPYC), summing to 37 s.", "Together these used 38 vCPU-minutes."]}}